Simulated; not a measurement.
{"film": "amorphous InGaZnO₄", "gas": "Ne", "method": "Plane-wave PAW DFT in VASP 6.6.1, at Γ, in fixed periodic cells with one neutral molecule or atom of the gas. The learned potential PET-MAD-S 1.6, with D3, proposed the sites and paths, and chose the optimiser's steps. Any structure here was then relaxed on r²SCAN+rVV10's own forces, with a cutoff of 400 eV and VASP's standard PAW datasets for most non-metals. Those settings also gave the vibrations, and leave multiple bonds such as N₂'s about 1% too long. Energies are single points at those structures, with more accurate datasets and a cutoff of 600 eV, in r²SCAN+rVV10, rev-vdW-DF2, PBE0-D3(BJ) and r²SCAN. The last lacks long-range dispersion, and any of them may prefer another site or path than the first's. Spin is assumed to be absent. Energies have no zero-point or thermal term, unless they say so.", "cells": "The film is modelled by 6 periodic cells, with no surface, which were chosen from 8 for a low energy and a wide gap. First the learned potential PET-MAD-S 1.6 quenched them from the melt at a median of about 60 K/ps, with springs to keep hot anions from pairing. r²SCAN, in an earlier build of our DFT code, then aged each by keeping whichever of over 100 local disturbances lowered it, and r²SCAN+rVV10 relaxed it to zero stress. This case tried 5 of them, with their atoms relaxed again in VASP.", "check_against_measurements": "This case has no verdict of its own. r²SCAN+rVV10's medians, with zero-point energy, were compared with measurements by marks that were set beforehand. Plain, melt-quenched amorphous SiO₂ passes, against silica glass. For He, Ne, H₂, O₂, Ar and N₂ the barriers to diffusion are off by 0.11 eV (14%) on average, and the permeabilities, at 200 to 1,000 °C, by a factor of 5. With Kr too, the permeabilities' activation energies are off by 0.16 eV (19%). Ar's barriers are too high, and O₂'s and N₂'s too low. SiO₂ of ordinary density that was built by bond switching is too open: its permeabilities are about 30 times too high, and their activation energies just miss their mark of 25%. A looser set of four barriers to diffusion, whose real films may differ from these cells, is off by 44%, and misses its mark of 35%. He's in amorphous ZrSiO₄ is within 1%, and water's is too low by under 10% in SiO₂ and by about a quarter in porous SiCOH, but H₂'s in hydrogenated carbon is six times too high. Against membranes that probably have pores or defects, with no mark, the activation energies of He and H₂ in SiC:H are six to eight times too high, and in the most methylated SiCOH, He's is about 20% too high and CO₂'s a third of the measured one. So a deposited film may pass a gas far more easily than these cells do.", "known_errors": "These are of the barrier to permeation in r²SCAN+rVV10, with percentages of the values' mean size. A case's cells scatter by 0.42 eV (37%) on average, as a standard deviation, so a median of five is itself rough. In cells of 22 films, nearly all of light elements, eight k-points or single points in a second code (our DFT code) each moved it by under 0.01 eV (under 1%) on average. Relaxing at the final settings moved it by 0.02 eV (1%), mostly through one cell that fell by a fifth. In the learned potential, eight copies of the cell with one molecule lowered it by 0.04 eV (3%) on average, and by up to 0.12 eV, in the 20 that converged. A harder search from another seed gave the same value, to 0.03 eV, in 24 of 28 cells, a lower one in two, a higher one in one, and no path in one. ", "film_alone": {"atoms_in_a_cell": {"Ga": 15, "In": 15, "O": 60, "Zn": 15}, "density_g_per_cm3": 6.11, "median_gap_at_Γ_eV": {"r²SCAN+rVV10": 1.43, "rev-vdW-DF2": 0.98, "PBE0-D3(BJ)": 3.34, "r²SCAN": 1.48}}, "definitions": "A cell's path is the lowest that was found on which the gas can go on without end, in any one direction, through the periodic film. A window is a narrow place between two voids, and a top is a maximum of the energy along a path. The barrier to permeation is the highest top's energy minus the free gas's, and is negative where the whole path lies below that. The barrier to diffusion is that top's energy minus the cell's lowest site's, for a gas that has come to equilibrium among the sites. The gas has to stay whole, with no new covalent bond, though it may bind to a metal's ion, and H₂O, NH₃, HF and H₂ to any cation. Nothing here includes pinholes, cracks, grain boundaries, pores wider than a cell or transport after a reaction, any of which can carry far more in a real film. The potential searched the windows, dropping any hop in which the gas reacts, and it alone shows that a path joins up. DFT converged those of its tops that could be the highest, and their rivals, and then relaxed to both sides of the highest. A ring is a loop of the film's bonds at that top. The gas is followed in straight lines from the top to the minima on both sides, and may cross the smallest ring well before or after the top, which counts only if that ring is still whole. A larger ring is also named if one was found around the gas at the top. A top's lowest vibration is taken for the one along the path, and is left out. The gas's vibrations are harmonic, with the film held. One whose force constant is negative or under 0.05 eV/Å² is listed as soft, and is raised to that wherever it's used. The film's strain energy is that of its atoms as they stand, with the gas taken away, minus the relaxed film's. Two of the film's atoms count as bonded up to 0.33 Å beyond their covalent radii's sum, but not a metal to a metal, Si or Ge, nor two cations that only share an edge. A bond is listed as broken or made only if their distance also changes by more than 0.5 Å.", "cells_with_a_value": 5, "doubts": ["Some of these results are doubtful; see the notes after them."], "median_barrier_to_permeation_eV": {"r²SCAN+rVV10": 2.39, "rev-vdW-DF2": 2.61, "PBE0-D3(BJ)": 2.55, "r²SCAN": 2.54}, "methods_with_dispersion_agree_on_that": {"on_the_sign": true, "spread_eV": 0.22, "as_a_percent_of_r²SCAN+rVV10's": 9}, "median_barrier_to_diffusion_eV": {"r²SCAN+rVV10": 1.91, "rev-vdW-DF2": 1.95, "PBE0-D3(BJ)": 2.05, "r²SCAN": 1.91}, "r²SCAN+rVV10's_medians_with_the_gas's_zero-point_energy_eV": {"permeation": 2.43, "diffusion": 1.91}, "rough_permeability": {"about": "By transition-state theory at each cell's highest top alone: (kT/h) × (q_top/q_gas) × exp(−E/kT) × L²/(3V) ÷ RT. E is the barrier to permeation with no zero-point energy, L the path's repeat and V the cell's volume. q_top is the partition function of the gas's vibrations there, less the lowest, and q_gas the free ideal gas's in a unit volume, both from the bottoms of their wells. Every method takes r²SCAN+rVV10's vibrations. For a dilute gas, the flux through a film is this times the difference in pressure, divided by the thickness. It leaves out other paths and tops, tunnelling, the film's own motion and any change in the film on heating. It's therefore uncertain by a power of ten at best, and by many where the barrier is high, the film is cold or the cells differ.", "median_log10_of_mol_per_m_s_Pa": {"25 °C": {"r²SCAN+rVV10": -54.9, "rev-vdW-DF2": -58.6, "PBE0-D3(BJ)": -57.7, "r²SCAN": -57.5}, "200 °C": {"r²SCAN+rVV10": -39.8, "rev-vdW-DF2": -42.2, "PBE0-D3(BJ)": -41.6, "r²SCAN": -41.4}, "400 °C": {"r²SCAN+rVV10": -32.2, "rev-vdW-DF2": -33.8, "PBE0-D3(BJ)": -33.4, "r²SCAN": -33.3}}, "r²SCAN+rVV10's_in_each_cell": {"25 °C": [-50.1, -55.8, -54.9, -49.5, -55.4], "200 °C": [-36.8, -40.2, -39.8, -36.2, -40.1], "400 °C": [-30.1, -32.3, -32.2, -29.5, -32.4]}}, "by_cell": {"cell 1": {"search": "The potential tried 74 windows and relaxed 50 hops among 44 sites, in 23,810 force calls. The path repeats after 10.8 Å. DFT was run at 3 of its 8 tops, and at 6 of rival paths.", "highest_top": {"energy_above_the_free_gas_eV": {"r²SCAN+rVV10": 2.1, "rev-vdW-DF2": 2.44, "PBE0-D3(BJ)": 2.29, "r²SCAN": 2.25}, "r²SCAN+rVV10": {"it_is": "a converged saddle", "zero-point_energy_above_the_free_gas's_eV": 0.04, "gas's_wavenumbers_per_cm": [330, 360], "nearest_contacts_Å": "Ne···O 2.31, Ne···O 2.36, Ne···O 2.36, Ne···O 2.40, Ne···In 2.46, Ne···In 2.48", "gas's_Bader_charge": -0.07, "from_its_centre_to_the_untouched_film's_nearest_atom_Å": 1.79, "film's_largest_move_Å": "Zn 1.75", "film's_strain_energy_eV": 0.94, "part_of_that_which_stays_once_the_film_is_relaxed_without_the_gas_eV": 0.45, "film's_bonds_changed": {"broken": {"Ga–O": 2, "In–O": 3, "Zn–O": 5}, "made": {"Ga–O": 1, "In–O": 1, "Zn–O": 5}}, "film's_atoms_within_4_Å_of_that_centre": "O 0.83 -1.02 -1.90; O 0.37 -0.11 2.33; O -2.26 -0.40 0.54; O 1.97 1.37 -0.07; In 0.70 1.76 1.56; In -1.76 -0.99 -1.44; Ga 2.29 -0.19 -1.12; O -1.23 0.90 -2.07; Ga -1.12 -1.21 2.10; O -1.13 2.50 0.93; Zn 0.34 0.51 -3.05; Zn -2.71 1.51 0.31; O 3.11 -1.04 0.32; O -0.86 -2.93 1.26; O -1.10 -2.92 -2.12; Zn 0.89 -2.99 -2.17"}}, "barrier_to_diffusion_eV": {"r²SCAN+rVV10": 1.62, "rev-vdW-DF2": 1.68, "PBE0-D3(BJ)": 1.67, "r²SCAN": 1.63}, "the_step_across_that_top_in_r²SCAN+rVV10": {"gas's_move_Å": 4.9, "film's_largest_move_Å": 1.1, "smallest_ring_found_that_the_gas_passes_through": "Ga₂In₂ZnO₅", "top_above_the_minima_on_its_two_sides,_at_the_relaxations'_settings_eV": [0.73, 1.41]}}, "cell 2": {"search": "The potential tried 74 windows and relaxed 132 hops among 62 sites, in 48,921 force calls. The path repeats after 18.5 Å. DFT was run at 3 of its 20 tops, and at 13 of rival paths.", "highest_top": {"energy_above_the_free_gas_eV": {"r²SCAN+rVV10": 2.48, "rev-vdW-DF2": 2.79, "PBE0-D3(BJ)": 2.82, "r²SCAN": 2.64}, "r²SCAN+rVV10": {"it_is": "a converged saddle", "zero-point_energy_above_the_free_gas's_eV": 0.04, "gas's_wavenumbers_per_cm": [230, 370], "nearest_contacts_Å": "Ne···O 2.27, Ne···Zn 2.34, Ne···Zn 2.38, Ne···O 2.41, Ne···Zn 2.44, Ne···O 2.45", "gas's_Bader_charge": -0.06, "from_its_centre_to_the_untouched_film's_nearest_atom_Å": 1.75, "film's_largest_move_Å": "Zn 1.12", "film's_strain_energy_eV": 1.52, "part_of_that_which_stays_once_the_film_is_relaxed_without_the_gas_eV": 0.11, "film's_bonds_changed": {"broken": {"Zn–O": 3}, "made": {"Ga–O": 1, "In–O": 1, "Zn–O": 2}}, "film's_atoms_within_4_Å_of_that_centre": "O 2.07 0.80 -0.49; Zn -2.08 -0.96 0.48; Zn -0.53 0.47 -2.27; O -2.02 -0.09 -1.31; Zn 2.09 -0.46 1.16; O -0.58 -2.11 1.11; O -1.77 0.66 1.60; O 0.75 0.85 2.37; O 1.88 -1.87 -0.40; In -0.21 2.43 1.23; Ga 0.35 -2.87 -0.31; Ga 2.44 -0.52 -1.73; O 0.92 -0.69 -2.91; O -0.82 3.11 -0.62; O -0.93 -2.74 -1.63; Ga -1.03 0.29 3.28; Ga -3.32 1.19 -1.38; O 1.64 3.56 0.56; In 3.30 2.13 0.47; O 2.40 -1.58 2.73"}}, "barrier_to_diffusion_eV": {"r²SCAN+rVV10": 1.91, "rev-vdW-DF2": 1.95, "PBE0-D3(BJ)": 2.05, "r²SCAN": 1.91}, "the_step_across_that_top_in_r²SCAN+rVV10": {"gas's_move_Å": 2.8, "film's_largest_move_Å": 1.7, "smallest_ring_found_that_the_gas_passes_through": "GaIn₂Zn₂O₅", "larger_ring_found_around_the_gas_at_the_top": "Ga₂In₃ZnO₆", "top_above_the_minima_on_its_two_sides,_at_the_relaxations'_settings_eV": [1.06, 0.47]}}, "cell 3": {"search": "The potential tried 76 windows and relaxed 135 hops among 60 sites, in 61,632 force calls. The path repeats after 10.7 Å. DFT was run at 3 of its 14 tops, and at 13 of rival paths.", "highest_top": {"energy_above_the_free_gas_eV": {"r²SCAN+rVV10": 2.39, "rev-vdW-DF2": 2.61, "PBE0-D3(BJ)": 2.55, "r²SCAN": 2.54}, "r²SCAN+rVV10": {"it_is": "a converged saddle", "zero-point_energy_above_the_free_gas's_eV": 0.04, "gas's_wavenumbers_per_cm": [230, 410], "nearest_contacts_Å": "Ne···O 2.21, Ne···O 2.31, Ne···Zn 2.40, Ne···Ga 2.46, Ne···O 2.46, Ne···Zn 2.60", "gas's_Bader_charge": -0.06, "from_its_centre_to_the_untouched_film's_nearest_atom_Å": 1.48, "film's_largest_move_Å": "Zn 2.23", "film's_strain_energy_eV": 1.47, "part_of_that_which_stays_once_the_film_is_relaxed_without_the_gas_eV": 0.98, "film's_bonds_changed": {"broken": {"In–O": 1, "Zn–O": 2}, "made": {"Zn–O": 2}}, "film's_atoms_within_4_Å_of_that_centre": "O -1.07 0.48 -1.88; O 0.54 -0.63 2.15; Zn -0.86 0.87 2.07; Ga 1.84 -1.30 0.99; O 2.27 -0.61 -0.73; Zn -2.22 1.24 -0.53; In 1.09 0.40 -2.47; O -2.52 0.43 1.15; O 0.09 2.62 1.52; O -1.74 -2.61 1.19; In -1.55 -1.58 -2.54; O 0.47 -1.45 -3.22; O -0.61 -3.25 -1.40; O 1.42 -3.09 1.26; In -0.24 -2.55 2.59; O 1.72 2.39 -2.26; Ga 1.88 2.64 1.99; O 3.07 2.25 0.67; Zn 3.84 0.59 -0.07; O 3.53 -0.84 1.58"}}, "barrier_to_diffusion_eV": {"r²SCAN+rVV10": 2.38, "rev-vdW-DF2": 2.39, "PBE0-D3(BJ)": 2.37, "r²SCAN": 2.38}, "the_step_across_that_top_in_r²SCAN+rVV10": {"gas's_move_Å": 3.0, "film's_largest_move_Å": 0.4, "smallest_ring_found_that_the_gas_passes_through": "GaInZn₂O₄", "top_above_the_minima_on_its_two_sides,_at_the_relaxations'_settings_eV": [0.94, 0.7]}}, "cell 4": {"search": "The potential tried 73 windows and relaxed 134 hops among 58 sites, in 55,232 force calls. The path repeats after 15.2 Å. DFT was run at 4 of its 12 tops, and at 0 of rival paths.", "highest_top": {"energy_above_the_free_gas_eV": {"r²SCAN+rVV10": 2.1, "rev-vdW-DF2": 2.56, "PBE0-D3(BJ)": 2.18, "r²SCAN": 2.23}, "r²SCAN+rVV10": {"it_is": "the highest of a few structures that were relaxed across the path, as no saddle converged near the proposed one", "zero-point_energy_above_the_free_gas's_eV": 0.03, "gas's_wavenumbers_per_cm": [180, 370], "nearest_contacts_Å": "Ne···Zn 2.15, Ne···O 2.23, Ne···O 2.52, Ne···O 2.64, Ne···O 2.70, Ne···Ga 2.72", "gas's_Bader_charge": -0.05, "from_its_centre_to_the_untouched_film's_nearest_atom_Å": 0.91, "film's_largest_move_Å": "O 1.47", "film's_strain_energy_eV": 1.46, "film's_bonds_changed": {"broken": {"Zn–O": 1}, "made": {"Ga–O": 1}}, "film's_atoms_within_4_Å_of_that_centre": "Zn 0.21 -1.70 1.30; O -1.44 0.66 -1.57; O 1.24 -0.20 2.19; O 2.56 0.29 -0.57; O 0.60 2.63 0.02; Ga -0.62 2.30 -1.31; In 2.10 1.40 1.18; O 1.63 -2.41 -0.09; Ga -0.79 -0.64 -2.77; O -1.31 -0.83 2.55; Zn -0.30 0.97 2.93; O -1.02 -2.96 0.14; Zn 2.28 0.07 -2.42; Ga 3.18 -1.51 -0.48; O -1.81 2.19 2.20; O 0.85 -0.42 -3.51; O -1.21 -2.41 -2.63; O 0.59 2.55 -2.71; O 0.97 2.70 2.54"}}, "barrier_to_diffusion_eV": {"r²SCAN+rVV10": 1.63, "rev-vdW-DF2": 1.86, "PBE0-D3(BJ)": 1.52, "r²SCAN": 1.61}, "the_step_across_that_top_in_r²SCAN+rVV10": {"gas's_move_Å": 2.7, "film's_largest_move_Å": 1.6, "smallest_ring_found_that_the_gas_passes_through": "Ga₂InZn₂O₅", "top_above_the_minima_on_its_two_sides,_at_the_relaxations'_settings_eV": [1.66, 0.04]}}, "cell 5": {"search": "The potential tried 74 windows and relaxed 85 hops among 47 sites, in 35,278 force calls. The path repeats after 10.6 Å. DFT was run at 3 of its 6 tops, and at 5 of rival paths.", "highest_top": {"energy_above_the_free_gas_eV": {"r²SCAN+rVV10": 2.41, "rev-vdW-DF2": 2.69, "PBE0-D3(BJ)": 2.59, "r²SCAN": 2.57}, "r²SCAN+rVV10": {"it_is": "the highest of a few structures that were relaxed across the path, as no saddle converged near the proposed one", "zero-point_energy_above_the_free_gas's_eV": 0.04, "gas's_wavenumbers_per_cm": [250, 440], "nearest_contacts_Å": "Ne···O 2.22, Ne···O 2.23, Ne···Ga 2.34, Ne···In 2.39, Ne···O 2.45, Ne···Zn 2.68", "gas's_Bader_charge": -0.06, "from_its_centre_to_the_untouched_film's_nearest_atom_Å": 1.46, "film's_largest_move_Å": "O 1.02", "film's_strain_energy_eV": 1.25, "film's_bonds_changed": {"broken": {"Ga–O": 1}}, "film's_atoms_within_4_Å_of_that_centre": "O -1.49 0.29 -1.61; O 1.91 0.96 0.63; Ga -2.28 -0.51 -0.10; In 1.46 -0.83 1.70; O 0.03 -2.22 1.03; Zn 0.88 2.52 -0.28; O -1.98 -0.49 1.78; O -0.40 2.65 1.12; O 1.19 -0.78 -2.53; Ga -0.09 0.67 -2.88; In 2.66 0.36 -1.30; O 2.65 -1.54 -0.17; O 1.24 1.89 -2.11; O -2.59 -2.19 -0.59; Zn -2.44 1.93 -1.57; Ga -1.16 -2.11 2.57; Zn 1.80 -2.60 -1.64; O 0.27 -1.07 3.47; In -1.18 -3.58 -0.05; O -3.83 0.52 -0.01; Ga 0.51 2.66 2.76; O 1.86 1.45 3.21"}}, "barrier_to_diffusion_eV": {"r²SCAN+rVV10": 2.13, "rev-vdW-DF2": 2.18, "PBE0-D3(BJ)": 2.11, "r²SCAN": 2.13}, "the_step_across_that_top_in_r²SCAN+rVV10": {"gas's_move_Å": 5.3, "film's_largest_move_Å": 0.4, "smallest_ring_found_that_the_gas_passes_through": "Ga₂InZnO₄", "larger_ring_found_around_the_gas_at_the_top": "Ga₂In₂ZnO₅", "top_above_the_minima_on_its_two_sides,_at_the_relaxations'_settings_eV": [2.16, 1.24]}}}, "notes_on_the_results": {"doubts": ["The search in cell 2 stopped at its limit, so a lower path is more likely to have been missed there."]}, "run_times": ["r²SCAN+rVV10 relaxation and vibrations of the free gas, in VASP (1 atoms): 50 s on 16 vCPUs (AMD EPYC).", "single points in r²SCAN+rVV10, then rev-vdW-DF2, then r²SCAN, then PBE0-D3(BJ), in VASP, 16 runs (1 to 106 atoms): 209 to 18,690 s each on 16 vCPUs (AMD EPYC, Intel Xeon).", "r²SCAN+rVV10 relaxation of the film alone, in VASP, 10 runs (105 atoms): 602 to 3,823 s each on 16 vCPUs (AMD EPYC, Intel Xeon).", "the search for sites and paths with the learned potential PET-MAD-S 1.6, 5 runs (106 atoms): 4,073 to 9,261 s each on 16 vCPUs (AMD EPYC, Intel Xeon).", "r²SCAN+rVV10 relaxation of the gas at a site, in VASP, 16 runs (106 atoms): 555 to 2,054 s each on 16 vCPUs (AMD EPYC, Intel Xeon).", "r²SCAN+rVV10 search for the saddle at a top, in VASP, 53 runs (106 atoms): 848 to 14,547 s each on 16 vCPUs (AMD EPYC, Intel Xeon).", "r²SCAN+rVV10 relaxations from both sides of the highest top, in VASP, 5 runs (106 atoms): 2,764 to 10,801 s each on 16 vCPUs (AMD EPYC, Intel Xeon).", "single points in r²SCAN+rVV10, in VASP, 10 runs (105 atoms): 1,297 to 3,281 s each on 16 vCPUs (AMD EPYC, Intel Xeon).", "r²SCAN+rVV10 vibrations of the gas in the held film, in VASP, 10 runs (106 atoms): 1,053 to 2,583 s each on 16 vCPUs (AMD EPYC).", "a relaxation of the film alone, in VASP, with no result as it passed its time limit: 21,604 s on 16 vCPUs (AMD EPYC).", "r²SCAN+rVV10 relaxation of the film alone, in VASP (105 atoms): 4,009 s on 32 vCPUs (AMD EPYC)."]}